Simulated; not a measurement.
{"formula": "Cs2CuNbSe4", "space_group": "Fddd", "property": "lattice thermal conductivity", "of": {"temperature_K": 300}, "method": {"name": "the phonons' Boltzmann equation with three-phonon, four-phonon and isotope scattering, and wave-like tunnelling between branches, on forces from r²SCAN+rVV10", "program": "The DFT code, phono3py 4.13 and FourPhonon 1.3, with our own scripts for the force constants", "known_error": "In our test of r²SCAN near 300 K on 44 crystals that are bonded in three dimensions, it lay typically 13% above single crystals' measured values and 50% above polycrystals', and one in ten was off by a factor of 2."}, "notes": ["The conductivity is a mean over directions, for the perfect lattice as it is at 0 K, whether or not that survives to this temperature.", "The force constants were fitted to the forces in 86 randomly displaced supercells, with Born charges found by perturbation theory with r²SCAN.", "The strongest bonds set the cubic forces' share, which says little of a loosely held atom.", "The carriers' medians are weighted by the heat that each mode carries, and that of the free path needn't be the product of the other two. These medians follow whichever modes still carry the heat, so more scattering can raise them.", "The carriers' speed along a direction is only its part that way, and the figures that name no direction are of the mean.", "Branches are counted from the lowest at each wavevector.", "The phonons' mesh has 660 wavevectors, and a listed mode's share of the heat is that of all its equivalent wavevectors together. The modes nearest Γ also stand for the longer waves that the mesh misses, so their shares, and those of the lowest frequencies, depend on the mesh.", "Tunnelling between branches is in the conductivity, and is left out of the shares of the heat and of the medians.", "Wavevectors q are in the reciprocal axes of the conventional cell.", "The remaining notes are on the crystal's structure and ground state.", "r²SCAN+rVV10 puts Cu's and Ag's filled d levels too high, so such a compound's gap is typically 0.6 to 1.1 eV too narrow, and can close."], "caution": "Some of these results are doubtful; see the notes after them.", "values": {"conductivity_W_per_m_K": 0.85, "conductivity_by_axis_W_per_m_K": {"a": 1.6, "b": 0.61, "c": 0.3}, "isotopically_pure_conductivity_W_per_m_K": 0.85, "conductivity_in_100_nm_grains_W_per_m_K": 0.72, "conductivity_by_axis_within_one_100_nm_grain_W_per_m_K": {"a": 1.4, "b": 0.49, "c": 0.26}, "frequency_below_which_heat_is_carried_in_100_nm_grains_cm-1": {"50%": 33, "90%": 107}, "percent_of_heat_by_the_lowest_three_branches_in_100_nm_grains": 44, "lattice_thermal_diffusivity_mm2_per_s": 0.71, "isochoric_heat_capacity_MJ_per_m3_K": 1.2, "heat_carriers": {"median_free_path_nm": 10, "median_speed_km_per_s": 1.5, "median_lifetime_ps": 6.7, "percent_of_heat_capacity_that_carries_half_the_heat": 2.1}, "heat_carriers_along_the_best_direction": {"median_speed_km_per_s": 1.4, "median_lifetime_ps": 5.6, "percent_of_heat_capacity_that_carries_half_the_heat": 2.1}, "heat_carriers_along_the_worst_direction": {"median_speed_km_per_s": 0.92, "median_lifetime_ps": 9.5, "percent_of_heat_capacity_that_carries_half_the_heat": 0.29}, "frequency_below_which_heat_is_carried_cm-1": {"50%": 29, "90%": 101}, "percent_of_heat_by_frequency_cm-1": {"0 to 20": 30, "20 to 40": 36, "40 to 60": 12, "60 to 80": 7, "80 to 100": 5, "100 to 120": 4, "120 to 140": 5, "over 140": 2}, "percent_of_heat_by_branch": {"1": 19, "2": 16, "3": 15, "4": 10, "5": 7, "6": 3, "7 to 48": 29}, "modes_that_carry_the_most_heat": [{"branch": 3, "at": "q = (1/11, 0, 0)", "equivalent_wavevectors": 2, "frequency_cm-1": 20, "speed_km_per_s": 3.6, "lifetime_ps": 30, "percent_of_heat": 2.8}, {"branch": 3, "at": "q = (0, 1/5, 0)", "equivalent_wavevectors": 2, "frequency_cm-1": 11, "speed_km_per_s": 2.3, "lifetime_ps": 84, "percent_of_heat": 2.5}, {"branch": 3, "at": "q = (1/11, 0, 1/3)", "equivalent_wavevectors": 4, "frequency_cm-1": 19, "speed_km_per_s": 3.1, "lifetime_ps": 20, "percent_of_heat": 2.1}, {"branch": 4, "at": "q = (1/11, 1/5, 1/3)", "equivalent_wavevectors": 8, "frequency_cm-1": 25, "speed_km_per_s": 3.0, "lifetime_ps": 9.9, "percent_of_heat": 1.7}, {"branch": 4, "at": "q = (1/11, 1/5, 0)", "equivalent_wavevectors": 4, "frequency_cm-1": 24, "speed_km_per_s": 3.4, "lifetime_ps": 12, "percent_of_heat": 1.4}, {"branch": 1, "at": "q = (1/11, 1/5, 2/3)", "equivalent_wavevectors": 8, "frequency_cm-1": 12, "speed_km_per_s": 1.7, "lifetime_ps": 26, "percent_of_heat": 1.1}, {"branch": 2, "at": "q = (1/11, 1/5, 0)", "equivalent_wavevectors": 4, "frequency_cm-1": 11, "speed_km_per_s": 1.6, "lifetime_ps": 38, "percent_of_heat": 1.1}, {"branch": 1, "at": "q = (1/11, 1/5, 1/3)", "equivalent_wavevectors": 8, "frequency_cm-1": 10, "speed_km_per_s": 1.4, "lifetime_ps": 27, "percent_of_heat": 1.0}], "heat_capacity_weighted_anharmonic_linewidth_percent_of_frequency": 3.7, "that_linewidth_without_four_phonon_scattering_percent": 1.9, "cubic_forces_at_classical_thermal_displacements_percent_of_harmonic": 21, "four_phonon_percent_of_heat_carrying_phonons_scattering": 13, "tunnelling_percent_of_conductivity": 13}, "structure": {"origin_choice": 2, "cell": {"a": 5.773, "b": 14.454, "c": 25.259}, "sites": [["Cs", "16g", 0.125, 0.125, 0.4461], ["Cu", "8a", 0.125, 0.125, 0.125], ["Nb", "8b", 0.125, 0.125, 0.625], ["Se", "32h", 0.1219, 0.2796, 0.9295]], "relaxed_in": "r²SCAN+rVV10", "starting_structure": "a measured one from the Crystallography Open Database"}, "ground_state": {"method": "r²SCAN+rVV10", "program": "dft", "energy_above_hull_meV_per_atom": 0, "magnetic_order": "none"}, "notes_on_the_results": {"notes": ["The conductivity would be 15% higher without four-phonon scattering, and 1% lower in the relaxation-time approximation.", "Our own correction for the longest sound waves, which phono3py's mesh samples poorly, gives 7% of the conductivity.", "The grains' walls are taken to scatter every phonon. The conductivity in grains includes 0.11 W/(m K) of tunnelling, which was calculated again with the walls' scattering added to the modes' widths. The values by axis within one grain include tunnelling.", "Tunnelling isn't calculated again for the mean values without four-phonon scattering and with one isotope of each element, but is held at 0.11 W/(m K).", "By the fitted force constants, the lowest optical mode at Γ is 16 cm⁻¹, moving the atoms mostly along a, with 46% of its kinetic energy on Se, 35% on Cs and 12% on Nb; and the lowest mode of the waves that double the cell, at the zone-boundary point q = (0, 0, 1), is 5 cm⁻¹, with 45% of its kinetic energy on Se, 33% on Cs and 13% on Nb. Under 40 cm⁻¹ the fit can be off by tens of cm⁻¹, and can hide a weak instability. A mode can be low because its atoms are heavy, so these shares needn't show which atom is held most loosely.", "In its harmonic spectrum, by frozen waves, a mode at Γ or on the zone's boundary is too soft, beside the calculation's noise, to be sure of its frequency or that it's real."]}, "run_times": {"this_property": ["Drawing of randomly displaced supercells: 1 s on 4 vCPUs (Intel Xeon).", "r²SCAN+rVV10 single point, 90 runs: from 9 s (48 atoms, 6 k-points) to 85 s (80 atoms, 6 k-points) on 16 vCPUs (AMD EPYC), summing to 44 min.", "r²SCAN DFPT permittivity and Born charges with their ground state (16 atoms, 45 k-points, further k-points of its own for the field's response): 34 s on 16 vCPUs (AMD EPYC).", "phono3py and FourPhonon, phonon Boltzmann transport with three-phonon scattering and randomly sampled four-phonon processes, after a fit of force constants to given forces (16 atoms, 660 three-phonon q-points): 6.5 min on 16 vCPUs (AMD EPYC).", "Together these used 14 vCPU-hours."]}}